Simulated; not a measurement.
{"formula": "AcGaIrO6", "space_group": "P312", "property": "relaxed structure and formation energy", "method": {"name": "r²SCAN", "program": "dft", "known_error": "On oxides and halides in our tests, it missed measured formation enthalpies by 0.07 eV per atom and volumes by 1% on average."}, "notes": ["A learned potential took the relaxation's first steps, and DFT finished it. No distortion of lower symmetry was looked for, except any that an order of spins or orbitals brings, so the crystal may be unstable against one.", "The values with spin–orbit coupling rest on a further run, with no atom moved and the spins started along c. All the others leave it out.", "The hull is built from a list of measured and predicted phases of these elements, in the same method. Most of those were relaxed by a learned potential and then loosely by DFT, which in a few left the potential's cell as it was.", "In our tests the cohesive energies of 22 transition metals missed by 0.4 eV per atom on average, and a compound carries its elements' errors in proportion.", "Our list of phases has no other structure of this formula, so none was compared.", "Actinium has no stable isotope, so this crystal is radioactive.", "Its gap is called direct or indirect in the zone of the magnetic cell, which is twice as large as the crystal's primitive cell and folds its bands.", "The magnetic orders were compared without spin–orbit coupling, which is strong on Ir, and can change which is lowest.", "r²SCAN can choose the wrong magnetic order, or give one to a crystal that really has none."], "caution": "Some of these results are doubtful; see the notes after them.", "structure": {"cell": {"a": 5.181, "c": 5.366}, "sites": [["Ga", "1a", 0, 0, 0], ["Ac", "1d", "1/3", "2/3", 0.5], ["Ir", "1e", "2/3", "1/3", 0], ["O", "6l", 0.3412, 0.0471, 0.7982]], "relaxed_in": "r²SCAN", "before_relaxation": {"source": "a calculated one from the Alexandria database", "space_group": "P312", "cell": {"a": 5.252, "c": 5.366}, "sites": [["Ga", "1a", 0, 0, 0], ["Ac", "1d", "1/3", "2/3", 0.5], ["Ir", "1e", "2/3", "1/3", 0], ["O", "6l", 0.3414, 0.046, 0.7954]]}}, "values": {"formation_energy_eV_per_atom": -1.982, "energy_above_hull_meV_per_atom": 0, "cohesive_energy_eV_per_atom": 5.37, "band_gap_eV": 0.56, "gap_is_direct": false, "least_direct_gap_eV": 0.64, "density_g_per_cm3": 7.79, "volume_Å3_per_atom": 13.86, "magnetic_order": "antiferromagnetic", "net_moment_μB_per_formula_unit": 0.0, "formation_energy_with_spin_orbit_eV_per_atom": -1.99, "band_gap_with_spin_orbit_eV": 0.5, "dimensions_of_bonding": 3, "is_polar": false, "nearest_neighbours_Å": {"Ir–O": 1.93, "Ga–O": 1.98, "Ac–O": 2.52}, "neighbours": {"Ga": "6 O at 1.98 Å [GaO₆ octahedron, angles 79 to 96°]", "Ac": "6 O at 2.52 Å [AcO₆ octahedron, angles 84 to 97°]", "Ir": "6 O at 1.93 Å [IrO₆ octahedron, angles 81 to 96°]", "O": "1 Ir at 1.93 Å, 1 Ga at 1.98 Å (Ir–O–Ga 100°) and 1 Ac at 2.52 Å"}, "shortest_distances_of_other_pairs_Å": {"Ga–Ir": 2.99}, "lowest_mixture_of_other_formulas": [{"formula": "Ac2IrO6", "space_group": "P2_1/c", "share_of_atoms": 0.5, "formation_energy_eV_per_atom": -2.481, "structure_is_from": "Alexandria"}, {"formula": "GaIrO4", "space_group": "P2_1/c", "share_of_atoms": 0.333, "formation_energy_eV_per_atom": -1.35, "structure_is_from": "OQMD"}, {"formula": "Ga2O3", "space_group": "C2/m", "share_of_atoms": 0.139, "formation_energy_eV_per_atom": -2.087, "structure_is_from": "the Materials Project"}, {"formula": "O2", "space_group": "C2/m", "share_of_atoms": 0.028, "formation_energy_eV_per_atom": -0.028, "structure_is_from": "the Materials Project"}], "energy_above_that_mixture_meV_per_atom": -1}, "notes_on_the_results": {"notes": ["Through its 6 O, Ga shares edges with 3 Ir, and corners with 6 Ac. Through its 6 O, Ac shares corners with 6 Ga and 6 Ir. Through its 6 O, Ir shares edges with 3 Ga, and corners with 6 Ac.", "The formation energy is relative to α-Ga, fcc Ac, fcc Ir and O₂ molecules.", "The magnetic order is undecided, since the states that were compared may fill their orbitals differently.", "Without a U, the gap in r²SCAN of a compound with moments on an open d shell can be several times too narrow."]}, "run_times": {"relaxation_and_ground_state": ["The learned potential PET-MAD, first guess at the structure, which DFT may not use (9 atoms): 15 s on 4 vCPUs (Intel Xeon).", "r²SCAN single point, 6 runs: from 8 s (9 atoms, 150 k-points, light settings) to 71 s (18 atoms, 75 k-points, spin-polarised, light settings) on 4 vCPUs, summing to 3.0 min.", "r²SCAN single point, 6 runs (spin-polarised): from 16 s (18 atoms, 96 k-points, light settings) to 53 s (18 atoms, 150 k-points) on 16 vCPUs, summing to 2.9 min.", "r²SCAN relaxation, 2 runs (spin-polarised, 6 steps): 61 s (9 atoms, 7×7×7 k-mesh) and 2.4 min (18 atoms, 72 k-points) on 16 vCPUs (AMD EPYC).", "r²SCAN single point with band energies, 4 runs (18 atoms, spin-polarised): from 29 s (48 k-points, bands at 13 k-points) to 85 s (150 k-points, bands at 176 k-points) on 16 vCPUs, summing to 3.8 min.", "r²SCAN+SOC single point with band energies (18 atoms, 48 k-points, bands at 13 k-points): 3.1 min on 16 vCPUs (Intel Xeon).", "Together these used 3.7 vCPU-hours."]}}